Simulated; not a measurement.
{"formula": "SrIrAuGa2", "space_group": "P4/nmm", "property": "relaxed structure and formation energy", "method": {"name": "r²SCAN", "program": "dft", "known_error": "On alloys and other crystals with few anions or none in our tests, it missed measured formation enthalpies by 0.05 eV per atom and volumes by 1.5% on average. Its competing phases and elements may have used any of our builds. Put on one zero, their energies agreed within 0.13 meV per atom in nine of ten, but about one magnetic run in fifty ended in another state."}, "notes": ["A learned potential took the relaxation's first steps, and DFT finished it. No distortion of lower symmetry was looked for, except any that an order of spins or orbitals brings, so the crystal may be unstable against one.", "The values with spin–orbit coupling rest on a further run, with no atom moved. All the others leave it out.", "The hull is built from a list of measured and predicted phases of these elements, in the same method. Most of those were relaxed by a learned potential and then loosely by DFT, which in a few left the potential's cell as it was.", "In our tests the cohesive energies of 22 transition metals missed by 0.4 eV per atom on average, and a compound carries its elements' errors in proportion.", "The states at the Fermi level are averaged over about 0.1 eV.", "A label such as Ga1 counts that element's sites, in the structure's order.", "The formation energy is relative to fcc Sr (ferromagnetic in r²SCAN, unlike the real metal; the moments lower that metal by about 8 meV per Sr atom), fcc Ir, fcc Au and α-Ga.", "Our list of phases has no other structure of this formula, so none was compared."], "structure": {"origin_choice": 2, "cell": {"a": 4.484, "c": 10.068}, "sites": [["Sr", "2c", 0.25, 0.25, 0.2533], ["Ir", "2c", 0.25, 0.25, 0.6187], ["Au", "2a", 0.75, 0.25, 0], ["Ga", "2b", 0.75, 0.25, 0.5], ["Ga", "2c", 0.25, 0.25, 0.8617]], "relaxed_in": "r²SCAN", "before_relaxation": {"source": "a calculated one from the Open Quantum Materials Database", "space_group": "P4/nmm", "origin_choice": 2, "cell": {"a": 4.504, "c": 10.258}, "sites": [["Sr", "2c", 0.25, 0.25, 0.2543], ["Ir", "2c", 0.25, 0.25, 0.6194], ["Au", "2a", 0.75, 0.25, 0], ["Ga", "2b", 0.75, 0.25, 0.5], ["Ga", "2c", 0.25, 0.25, 0.8604]]}}, "values": {"formation_energy_eV_per_atom": -0.624, "energy_above_hull_meV_per_atom": 41, "cohesive_energy_eV_per_atom": 4.23, "band_gap_eV": 0.0, "states_at_fermi_level_per_eV_per_atom": 0.47, "unenhanced_sommerfeld_coefficient_mJ_per_K2_per_mol_of_atoms": 1.11, "density_g_per_cm3": 10.11, "volume_Å3_per_atom": 20.24, "magnetic_order": "none", "formation_energy_with_spin_orbit_eV_per_atom": -0.617, "band_gap_with_spin_orbit_eV": 0.0, "states_at_fermi_level_with_spin_orbit_per_eV_per_atom": 0.47, "dimensions_of_bonding": 3, "is_polar": false, "nearest_neighbours_Å": {"Ir–Ga": 2.45, "Au–Ga": 2.64, "Sr–Ga": 3.35}, "neighbours": {"Sr": "8 Ga (4 at 3.35 and 4 at 3.38 Å), 4 Au at 3.40 Å and 4 Ir at 3.42 Å", "Ir": "5 Ga (1 at 2.45 and 4 at 2.54 Å) and 4 Sr at 3.42 Å", "Au": "4 Ga at 2.64 Å, 4 Au at 3.17 Å and 4 Sr at 3.40 Å [distorted cuboctahedron]", "Ga1": "4 Ir at 2.54 Å, 4 Ga at 3.17 Å and 4 Sr at 3.35 Å", "Ga2": "1 Ir at 2.45 Å, 4 Au at 2.64 Å and 4 Sr at 3.38 Å"}, "shortest_distances_of_other_pairs_Å": {"Ir–Ir": 3.97}, "lowest_mixture_of_other_formulas": [{"formula": "SrIr2Ga3", "space_group": "Cmcm", "share_of_atoms": 0.6, "formation_energy_eV_per_atom": -0.643, "structure_is_from": "OQMD"}, {"formula": "SrAu2Ga2", "space_group": "P4/nmm", "share_of_atoms": 0.25, "formation_energy_eV_per_atom": -0.64, "structure_is_from": "the Materials Project"}, {"formula": "SrAu2", "space_group": "Imma", "share_of_atoms": 0.15, "formation_energy_eV_per_atom": -0.793, "structure_is_from": "the Materials Project"}], "energy_above_that_mixture_meV_per_atom": 41}, "notes_on_the_results": {"notes": ["No lower state came from starting with parallel or opposed spins."]}, "run_times": {"relaxation_and_ground_state": ["The learned potential PET-MAD, first guess at the structure, which DFT may not use (10 atoms): 12 s on 4 vCPUs (AMD EPYC).", "r²SCAN single point, 8 runs (10 atoms): from 12 s (196 k-points, light settings) to 27 s (192 k-points, spin-polarised, light settings) on 4 vCPUs (AMD EPYC), summing to 2.3 min.", "r²SCAN single point, 4 runs (20 atoms, spin-polarised, light settings): from 14 s (98 k-points) to 26 s (96 k-points) on 16 vCPUs (AMD EPYC), summing to 75 s.", "r²SCAN relaxation, 2 runs (10 atoms): 10 s (196 k-points, 4 steps) and 17 s (432 k-points, 5 steps) on 16 vCPUs (AMD EPYC).", "r²SCAN single point with band energies (10 atoms, 216 k-points, bands at 115 k-points): 12 s on 16 vCPUs (AMD EPYC).", "r²SCAN single point with density of states (10 atoms, 147 k-points, 1,176-point k-mesh for the density of states): 8 s on 16 vCPUs (AMD EPYC).", "r²SCAN+SOC single point with density of states (10 atoms, 147 k-points, 1,176-point k-mesh for the density of states): 35 s on 16 vCPUs (AMD EPYC).", "Together these used 52 vCPU-minutes."]}}